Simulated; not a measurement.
{"formula": "ZnC4N2H4I2", "space_group": "P2_1/m", "property": "Bader charges", "method": {"name": "r²SCAN+rVV10, with Bader's analysis of the density", "program": "our DFT code", "known_error": "In our tests on over 100 crystals, our DFT code's and VASP's mean charges of an element differed by 0.01 e in the median, and by about 0.3 e at most, in perchlorates, where our DFT code's match a calculation with all the electrons."}, "notes": ["A Bader charge is not an oxidation state: in a salt it's usually smaller, and in an alloy it also counts how the atoms share the space.", "Our own script averages the atoms' charges, and gives any maximum of the density on a bond between two like atoms of a non-metal or metalloid to those atoms.", "The values leave out spin–orbit coupling.", "The remaining notes are on the crystal's structure and ground state.", "The gap in r²SCAN+rVV10 is typically 20 to 30% too narrow, by our tests.", "With spin–orbit coupling a gap in r²SCAN+rVV10 is usually too narrow, so it needn't be nearer the real one than the gap without."], "values": {"mean_charges_e": {"Zn": 0.97, "C": 0.56, "N": -1.34, "H": 0.13, "I": -0.53}, "mean_basin_volumes_Å3": {"Zn": 13.9, "C": 9.8, "N": 13.6, "H": 6.3, "I": 52.5}}, "structure": {"cell": {"a": 6.286, "b": 9.762, "c": 7.397, "beta": 110.07}, "sites": [["Zn", "2e", 0.1392, 0.25, 0.0526], ["C", "4f", 0.3063, 0.029, 0.8572], ["C", "4f", 0.4577, 0.566, 0.8325], ["N", "4f", 0.3498, 0.0947, 0.0244], ["H", "4f", 0.1493, 0.0528, 0.7424], ["H", "4f", 0.4248, 0.618, 0.696], ["I", "2e", 0.1324, 0.25, 0.3921], ["I", "2e", 0.7722, 0.25, 0.7707]], "relaxed_in": "r²SCAN+rVV10", "starting_structure": "a measured one from the Crystallography Open Database"}, "ground_state": {"method": "r²SCAN+rVV10", "program": "our DFT code", "energy_above_hull_meV_per_atom": 201, "magnetic_order": "none"}, "run_times": {"this_property": ["Our DFT code, r²SCAN+rVV10 single point with Bader charges (26 atoms, 108 k-points): 16 s on 16 vCPUs (AMD EPYC)."]}}